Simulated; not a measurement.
{"formula": "BaPt2CuZn4", "space_group": "R-3m", "property": "Bader charges", "method": {"name": "r²SCAN, with Bader's analysis of the density", "program": "our DFT code", "known_error": "In our tests on over 100 crystals, our DFT code's and VASP's mean charges of an element differed by 0.01 e in the median, and by about 0.3 e at most, in perchlorates, where our DFT code's match a calculation with all the electrons."}, "notes": ["Sites are numbered by element in the order of the structure's list, and are given only where an element's atoms differ by 0.05 e or more.", "A Bader charge is not an oxidation state: in a salt it's usually smaller, and in an alloy it also counts how the atoms share the space.", "Our own script averages the atoms' charges, and gives any maximum of the density on a bond between two like atoms of a non-metal or metalloid to those atoms.", "Electrons between the atoms, as in an electride, count as an atom's unless the density has a maximum there.", "The values leave out spin–orbit coupling."], "structure": {"cell": {"a": 4.282, "c": 27.987}, "sites": [["Ba", "3a", 0, 0, 0], ["Pt", "6c", 0, 0, 0.2277], ["Cu", "3b", 0, 0, 0.5], ["Zn", "6c", 0, 0, 0.1339], ["Zn", "6c", 0, 0, 0.4136]], "relaxed_in": "r²SCAN", "starting_structure": "a calculated one from the Alexandria database"}, "values": {"mean_charges_e": {"Ba": 1.18, "Pt": -1.19, "Cu": 0.1, "Zn": 0.27}, "charges_of_unlike_sites_e": {"Zn1": 0.48, "Zn2": 0.07}, "mean_basin_volumes_Å3": {"Ba": 29.1, "Pt": 24.6, "Cu": 11.9, "Zn": 14.5}}, "ground_state": {"method": "r²SCAN", "program": "our DFT code", "energy_above_hull_meV_per_atom": 92, "magnetic_order": "none"}, "run_times": {"this_property": ["Our DFT code, r²SCAN single point with Bader charges (8 atoms, 722 k-points, spin-polarised): 56 s on 16 vCPUs (AMD EPYC)."]}}